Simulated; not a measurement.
{"formula": "Er3Cu4Si4", "space_group": "Immm", "property": "Bader charges", "method": {"name": "r²SCAN, with Bader's analysis of the density", "program": "our DFT code", "known_error": "In our tests on ten compounds of lanthanides with 4f in the core, our DFT code's charge on the lanthanide was 0.03 to 0.08 e higher than VASP's, and no other element's differed by more."}, "notes": ["Sites are numbered by element in the order of the structure's list, and are given only where an element's atoms differ by 0.05 e or more.", "A Bader charge is not an oxidation state: in a salt it's usually smaller, and in an alloy it also counts how the atoms share the space.", "Our own script averages the atoms' charges, and gives any maximum of the density on a bond between two like atoms of a non-metal or metalloid to those atoms.", "Electrons between the atoms, as in an electride, count as an atom's unless the density has a maximum there.", "The remaining notes are on the crystal's structure and ground state.", "Er is calculated as trivalent, with its 4f electrons held in the core, so their moment and levels are left out. Its PAW file is pslibrary's, regenerated with an added f projector that was set by agreement with VASP."], "values": {"mean_charges_e": {"Er": 1.57, "Cu": -0.33, "Si": -0.85}, "charges_of_unlike_sites_e": {"Si1": -1.06, "Si2": -0.64}, "mean_basin_volumes_Å3": {"Er": 15.0, "Cu": 14.1, "Si": 19.4}}, "structure": {"cell": {"a": 4.085, "b": 6.479, "c": 13.521}, "sites": [["Er", "2a", 0, 0, 0], ["Er", "4j", 0.5, 0, 0.3703], ["Cu", "8l", 0, 0.3091, 0.3307], ["Si", "4h", 0, 0.1853, 0.5], ["Si", "4i", 0, 0, 0.2161]], "relaxed_in": "r²SCAN", "starting_structure": "a calculated one from the Materials Project"}, "ground_state": {"method": "r²SCAN", "program": "our DFT code", "energy_above_hull_meV_per_atom": 0, "magnetic_order_without_4f_moments": "none"}, "run_times": {"this_property": ["Our DFT code, r²SCAN single point with Bader charges (11 atoms, 480 k-points): 43 s on 4 vCPUs (AMD EPYC)."]}}